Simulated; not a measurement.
{"formula": "Sr3CaGa2", "space_group": "Immm", "property": "Bader charges", "method": {"name": "r²SCAN, with Bader's analysis of the density", "program": "our DFT code", "known_error": "In our tests on over 100 crystals, our DFT code's and VASP's mean charges of an element differed by 0.01 e in the median, and by about 0.3 e at most, in perchlorates, where our DFT code's match a calculation with all the electrons."}, "notes": ["Sites are numbered by element in the order of the structure's list, and are given only where an element's atoms differ by 0.05 e or more.", "A Bader charge is not an oxidation state: in a salt it's usually smaller, and in an alloy it also counts how the atoms share the space.", "Our own script averages the atoms' charges, and gives any maximum of the density on a bond between two like atoms of a non-metal or metalloid to those atoms."], "caution": "Some of these results are doubtful; see the notes after them.", "structure": {"cell": {"a": 5.094, "b": 5.298, "c": 15.977}, "sites": [["Sr", "2a", 0, 0, 0], ["Sr", "4j", 0.5, 0, 0.1884], ["Ca", "2c", 0.5, 0.5, 0], ["Ga", "4j", 0.5, 0, 0.3863]], "relaxed_in": "r²SCAN", "starting_structure": "a calculated one from the Alexandria database"}, "values": {"mean_charges_e": null}, "ground_state": {"method": "r²SCAN", "program": "our DFT code", "energy_above_hull_meV_per_atom": 110, "magnetic_order": "ferromagnetic", "kind_of_order_is_decided_in_this_method": false}, "notes_on_the_results": {"notes": ["A run for this analysis departs from the ground state's: a moment differs by 0.32 μB. So one of the two isn't converged, or they are in different states. For that reason its figures, which follow, don't count as the crystal's values.", "Bader charges, in e, as each element's mean: Sr +1.15, Ca +1.13 and Ga −2.14.", "The density has maxima away from the nuclei, whose 0.29 electrons per formula unit belong to no atom.", "Where an element's atoms differ, their charges by site are: Sr1 +1.02 and Sr2 +1.21.", "The atoms' regions have mean volumes, in Å³, of: Sr 26.5, Ca 19.1 and Ga 55.7. They leave out 3% of the cell, where the density is under 0.001 electrons per bohr³ or belongs to no atom.", "The remaining notes are on the crystal's structure and ground state.", "The magnetic order is undecided, since no order with opposed spins was tried. DFT often gives a metal weak moments that the real one lacks, so this one's may not be real."]}, "run_times": {"this_property": ["Our DFT code, r²SCAN single point with Bader charges, 2 runs (6 atoms, 400 k-points, spin-polarised): 90 s to 1.9 min each on 4 vCPUs (AMD EPYC)."]}}